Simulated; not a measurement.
{"formula": "InVO4", "space_group": "Cmcm", "property": "relaxed structure and ground state", "method": {"name": "r²SCAN", "program": "dft", "in_general": "The crystal is relaxed with density functional theory in a plane-wave PAW code, using r²SCAN, a meta-GGA functional, with spin. DFT starts from a learned potential's guess (PET-MAD or PET-OMat) where that lies near the starting structure, and from the starting structure too where the guess goes far. A few collinear magnetic orders are tried wherever a moment survives, and the relaxation keeps the starting symmetry unless such an order lowers it. All this is at 0 K, for perfectly ordered crystals, without zero-point energy, spin–orbit coupling, a Hubbard U or long-range dispersion forces."}, "structure": {"cell": {"a": 5.745, "b": 8.523, "c": 6.645}, "sites": [["In", "4a", 0, 0, 0], ["V", "4c", 0, 0.3599, 0.25], ["O", "8f", 0, 0.248, 0.0458], ["O", "8g", 0.2431, 0.9752, 0.25]], "relaxed_in": "r²SCAN", "starting_structure": "a measured one from the Crystallography Open Database", "before_relaxation": {"space_group": "Cmcm", "cell": {"a": 5.765, "b": 8.542, "c": 6.592}, "sites": [["In", "4a", 0, 0, 0], ["V", "4c", 0, 0.3626, 0.25], ["O", "8f", 0, 0.2503, 0.0434], ["O", "8g", 0.2407, 0.9787, 0.25]]}}, "values": {"volume_Å3_per_atom": 13.56, "density_g_per_cm3": 4.69, "formation_energy_eV_per_atom": -2.281, "cohesive_energy_eV_per_atom": 5.35, "band_gap_eV": 3.6, "least_direct_gap_eV": 3.6, "magnetic_order": "none"}, "measured": ["Measured at an unlisted temperature: a = 5.765 Å, b = 8.542 Å and c = 6.592 Å (Touboul and Tolédano, Acta Crystallographica B 36, 240, 1980; COD 2106117). The relaxed volume is 0.2% larger. In the measured cell, the relaxed fractional coordinates put every atom within 0.04 Å of its measured place."], "notes_on_the_results": {"notes": ["Relaxed InVO₄: space group Cmcm, 12 atoms in the primitive cell, 13.56 Å³ per atom, 4.69 g/cm³", "Neighbours: In has 6 O (2 at 2.14 and 4 at 2.18 Å) [InO₆ octahedron, angles 80 to 100°]. V has 4 O (2 at 1.66 and 2 at 1.77 Å) [VO₄ tetrahedron]. O1 has 1 V at 1.66 Å and 1 In at 2.14 Å (V–O–In 133°). O2 has 1 V at 1.77 Å and 2 In at 2.18 Å. The shortest In–In distance is 3.32 Å and In–V 3.49 Å.", "Formation energy: −2.281 eV per atom, from tetragonal In (space group I4/mmm), bcc V (space group Im-3m) and O₂ molecules.", "Magnetism: no moments survive from a start with parallel spins.", "Band gap (r²SCAN): 3.60 eV, direct, at the zone-boundary point k = (0, 1, 0). Here k is in the reciprocal axes of the conventional cell."]}, "run_times": {"this_calculation": ["r²SCAN single point, 2 runs (12 atoms): 6 s (60 k-points, spin-polarised) and 12 s (240 k-points) on 4 vCPUs.", "r²SCAN relaxation (12 atoms, 60 k-points, 9 steps): 12 s on 4 vCPUs (AMD EPYC 9R45).", "r²SCAN single point with band energies, 2 runs (12 atoms, 60 k-points): 7 s (bands at 10 k-points) and 14 s (bands at 79 k-points) on 4 vCPUs (Intel Xeon).", "Together these used 3.4 vCPU-minutes."]}}